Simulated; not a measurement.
{"formula": "Ba3Cu6Ga5", "space_group": "Immm", "property": "Bader charges", "method": {"name": "r²SCAN, with Bader's analysis of the density", "program": "our DFT code", "known_error": "In our tests on over 100 crystals, our DFT code's and VASP's mean charges of an element differed by 0.01 e in the median, and by about 0.3 e at most, in perchlorates, where our DFT code's match a calculation with all the electrons."}, "notes": ["Sites are numbered by element in the order of the structure's list, and are given only where an element's atoms differ by 0.05 e or more.", "A Bader charge is not an oxidation state: in a salt it's usually smaller, and in an alloy it also counts how the atoms share the space.", "Our own script averages the atoms' charges, and gives any maximum of the density on a bond between two like atoms of a non-metal or metalloid to those atoms.", "Electrons between the atoms, as in an electride, count as an atom's unless the density has a maximum there."], "values": {"mean_charges_e": {"Ba": 1.13, "Cu": -0.32, "Ga": -0.3}, "charges_of_unlike_sites_e": {"Cu1": -0.23, "Cu2": -0.36, "Ga1": -0.14, "Ga2": -0.34}, "mean_basin_volumes_Å3": {"Ba": 26.6, "Cu": 16.2, "Ga": 22.2}}, "structure": {"cell": {"a": 4.199, "b": 11.153, "c": 12.291}, "sites": [["Ba", "2a", 0, 0, 0], ["Ba", "4i", 0, 0, 0.2786], ["Cu", "4h", 0, 0.1689, 0.5], ["Cu", "8l", 0, 0.3004, 0.1081], ["Ga", "2d", 0.5, 0, 0.5], ["Ga", "8l", 0, 0.2974, 0.3295]], "relaxed_in": "r²SCAN", "starting_structure": "a calculated one from the Alexandria database"}, "ground_state": {"method": "r²SCAN", "program": "our DFT code", "energy_above_hull_meV_per_atom": 104, "magnetic_order": "none"}, "run_times": {"this_property": ["Our DFT code, r²SCAN single point with Bader charges (14 atoms, 288 k-points): 25 s on 16 vCPUs (Intel Xeon)."]}}